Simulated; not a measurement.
{"title": "First ligand exchange, on hydroxylated monoclinic HfO₂(-111), with 2.3 terminal OH and 2.3 bridging OH per nm²: GeBr₄ binds at O–H and loses Br as HBr", "sort": "first ligand exchange", "process": "Steps of this sort occur in a precursor's half-cycle of atomic layer deposition. These molecules and this surface are one of many combinations that were calculated for comparison, and need not be a working process.", "equation": "O–H* + GeBr₄ → O–GeBr₃* + HBr", "notation": "A star marks what is bound to the surface.", "surface": "hydroxylated monoclinic HfO₂(-111), with 2.3 terminal OH and 2.3 bridging OH per nm²", "molecules": ["GeBr₄, germanium tetrabromide", "HBr, hydrogen bromide"], "series": [{"series": "on several surfaces: GeBr₄ binds at X–H and loses Br as HBr", "what_changes": "the surface", "here": "hydroxylated monoclinic HfO₂(-111), with 2.3 terminal OH and 2.3 bridging OH per nm²"}, {"series": "on hydroxylated monoclinic HfO₂(-111), with 2.3 terminal OH and 2.3 bridging OH per nm²: MBr₄ binds at O–H and loses Br as HBr", "what_changes": "the central atom M", "here": "Ge"}, {"series": "on hydroxylated monoclinic HfO₂(-111), with 2.3 terminal OH and 2.3 bridging OH per nm²: GeL₄ binds at O–H and loses L as HL", "what_changes": "the ligand L", "here": "Br"}], "method": {"slab": "The slab was cut from the bulk crystal, with 3 trilayers, of which the lowest is held. Water was split on it, at places that were sought with the learned potential PET-MAD and ranked in r²SCAN+rVV10. Its back has the same ending, which is held too. The cell has r²SCAN+rVV10's own lattice constants. A terminal OH can lean over to bridge two Hf at almost no change of energy, so an adsorbate can move it. On the like face of ZrO₂ every OH is bridging. For this record DFT relaxed all but the 45 held atoms of the slab's 126 (Hf₃₆H₁₂O₇₈), in a periodic cell of 11.87 by 12.09 Å at 114° (1.31 nm²) that is 27.5 Å high. Any DFT that went into making the slab beforehand, as for its lattice constants, was done in our DFT code, another plane-wave PAW code.", "dft": "Plane-wave PAW DFT in VASP 6.6.1, with a cutoff of 500 eV, the Γ point alone, Gaussian smearing of 0.01 eV and a dipole correction. Each gas is one molecule in a box, at the same cutoff. The PAW datasets are VASP's Br_GW, Ge_d, H_GW, Hf_sv_GW and O_GW_new, whose projectors are applied in real space on slabs. Structures were converged on r²SCAN+rVV10's own forces, to 0.03 eV/Å unless a doubt says otherwise, by our optimiser, in which a learned potential only chooses the next point. Each energy is then a single point from a fresh start, with its total moment held at a whole number. Where a closed shell on a slab had orbitals that polarise easily, or a narrow gap, a start with opposed moments was tried too, and a triplet if that won, if the gap was narrow or, in r²SCAN+rVV10, if one atom had filled and empty levels close together. A molecule with a small gap was tried at other total moments. Other methods began from r²SCAN+rVV10's moments, and on a slab kept an open shell's total. The lowest state is given, and that search can miss a lower one. The values in HSE06-D3(BJ), rev-vdW-DF2 and RPBE are such single points on r²SCAN+rVV10's structures, and not those methods' own minima or saddles. RPBE has no dispersion term, so can put a state that dispersion binds, as it does a large adsorbed molecule, far too high. Short launches in RPBE start each run, seed its spins, and print the charges of r²SCAN+rVV10's orbitals, which they then hold still. Their energies and forces, of which VASP can warn, aren't used.", "search": "Paths were searched with the potential PET-MAD (PET-MAD-S 1.6, learned from r²SCAN without spin), with D3(BJ) added. From 16 choices of reacting atoms it relaxed 302 poses with the bonds half made, tried to climb from 44 of them to saddles, and drove the bonds from 20 other starts, and found 16 paths, repeats included. The choices were of these sorts: at an OH bonded to one Hf, with that group's own hydrogen; at an OH bonded to two Hf, with that group's own hydrogen; at an OH bonded to two Hf, with the proton of a neighbour, an OH bonded to one Hf; at an OH bonded to one Hf, with the proton of a neighbour, an OH bonded to two Hf; at an O atom bonded to three Hf, with the proton of a neighbour, an OH bonded to two Hf; at an O atom bonded to three Hf, with the proton of a neighbour, an OH bonded to one Hf. A second learned potential made 159 further searches for saddles and relaxed 200 poses of the adsorbed gas. The path that is given began as the second potential's proposal. 8 of the lowest paths were then tried in DFT. The record gives one that runs downhill from the gas if there is one, and otherwise the lowest, preferring those without side reactions. Each saddle has a negative curvature in DFT, and was followed down on both sides. A lower path, or another reaction altogether, may exist. Any barrier between the gas and the path's start wasn't searched for in DFT.", "zero_point_terms": "They are harmonic, from the vibrations of 12 atoms at and around the reacting bonds, with all the others held. Each is for r²SCAN+rVV10's own states, and needn't suit a method whose value is between others. DFT's are from central differences of 0.03 Å, which soften the turning of an X–H, so that a free H₂'s or HF's reads up to about 200i cm⁻¹. "}, "known_errors": ["This sort of step missed our check against measurements. Against 4 measured apparent activation energies, of silanes with silica's OH and of water with Al–CH₃, with zero-point terms added, r²SCAN+rVV10 was off by 0.27 eV on average (31% of their mean size), and too low in 2. On the same structures the error was 0.26 eV (30%) in HSE06-D3(BJ), 0.28 eV (33%) in rev-vdW-DF2, 0.48 eV (56%) in RPBE. Of 5 differences over 0.3 eV between those cases, r²SCAN+rVV10 had the right sign in 3, and was off by 0.45 eV (55%) on average. One reference was measured in supercritical CO₂, and one is our slope through two measured rates. No barrier of a metal precursor, or on a nitride, was checked. As a rough test of energies, one molecule's ligand exchanges in r²SCAN+rVV10 released this share of a whole cycle's measured heat, which includes the film's condensation: 72% for Al₂O₃. These checks, and any counts of repeated searches, are from calculations in our DFT code, another code. On our DFT code's structures for 81 cases, VASP's barriers and energies differed from that code's by a mean 0.016 eV in r²SCAN+rVV10 (1.4% of their mean size), by 0.009 eV or less in HSE06-D3(BJ) and RPBE (under 1%), and by 0.031 eV in rev-vdW-DF2 (3%). In the 38 quickest of 64 cases that were repeated whole, r²SCAN+rVV10's values differed by a median 0.013 eV (1%). But three of those searches ended with another path or site, and had values up to fourfold, or 1.5 eV, apart.", "In 97 random steps of this kind, searched with one potential, a second search with twice the tries found a path more than 0.1 eV lower, or one with no barrier, in 16, where barriers averaged 0.9 eV. Three slower ones hadn't ended, and neither search can find a mechanism that wasn't among its routes.", "In our DFT code, a finer k-mesh moved barriers and reaction energies by under 0.01 eV on average (under 1%), and by 0.17 eV at most.", "Energies are electronic ones, extrapolated to no smearing, with no zero-point, thermal or entropy terms and no spin–orbit coupling. They hold for this slab and coverage, and the slab's size wasn't varied for this case."], "doubts": ["Some of these results are doubtful; see the notes after them."], "reacting_bonds": {"site_and_mechanism": "at an OH bonded to one Hf, with the proton of a neighbour, an OH bonded to two Hf", "bonds_to_form": ["H118–Br129", "Ge127–O121"], "bonds_to_break": ["O115–H118", "Ge127–Br129"]}, "outcome": "4 saddles were found on the path. The path's largest rise is from intermediate 3 to the products apart.", "values": [{"quantity": "barrier", "definition": "The energy of saddle 4 less that of intermediate 3. It's the path's largest rise from a minimum to a later saddle.", "eV": {"r²SCAN+rVV10": 0.8, "HSE06-D3(BJ)": 0.82, "rev-vdW-DF2": 0.71, "RPBE": 0.57}, "agreement": "The slab's 3 methods with dispersion span 0.11 eV, or 14% of r²SCAN+rVV10's value.", "zero_point_term_to_add_eV": {"r²SCAN+rVV10": -0.11}}, {"quantity": "saddle's energy from the gas", "definition": "The energy of saddle 1 less that of the reactants apart. It's negative where the saddle lies below the gas's level.", "eV": {"r²SCAN+rVV10": -0.56, "HSE06-D3(BJ)": -0.75, "rev-vdW-DF2": -0.45, "RPBE": 0.81}, "agreement": "The slab's 3 methods with dispersion agree on the sign, and span 0.30 eV, or 54% of r²SCAN+rVV10's value. RPBE, without dispersion, has the opposite sign to r²SCAN+rVV10.", "zero_point_term_to_add_eV": {"r²SCAN+rVV10": 0.02}}, {"quantity": "reverse barrier, out of an earlier well", "definition": "The energy of saddle 1 less that of intermediate 3. It's the largest such rise on the way back from the path's end. Intermediate 3 comes before the step's own change is complete, and from the path's end back to it the largest rise is only 0.01 eV in r²SCAN+rVV10.", "eV": {"r²SCAN+rVV10": 1.1, "HSE06-D3(BJ)": 1.19, "rev-vdW-DF2": 0.9, "RPBE": 0.64}, "agreement": "The slab's 3 methods with dispersion span 0.29 eV, or 26% of r²SCAN+rVV10's value.", "zero_point_term_to_add_eV": {"r²SCAN+rVV10": 0.01}}, {"quantity": "largest rise", "definition": "Each method's own largest rise from one state to a later one, between the reactants and the products, among the states that it calculated. In r²SCAN+rVV10 it's from intermediate 3 to the products apart.", "eV": {"r²SCAN+rVV10": 1.31, "HSE06-D3(BJ)": 1.38, "rev-vdW-DF2": 1.16, "RPBE": 0.81}, "agreement": "The slab's 3 methods with dispersion span 0.22 eV, or 17% of r²SCAN+rVV10's value.", "zero_point_term_to_add_eV": {"r²SCAN+rVV10": -0.14}}, {"quantity": "adsorption energy", "definition": "The energy of intermediate 1 less that of the reactants apart. It's negative where the gas binds. In that state O121–Ge127 formed already, though none of the step's bonds has parted. Only places near the reacting sites were searched.", "eV": {"r²SCAN+rVV10": -1.21, "HSE06-D3(BJ)": -1.45, "rev-vdW-DF2": -0.98, "RPBE": 0.48}, "agreement": "The slab's 3 methods with dispersion agree on the sign, and span 0.47 eV, or 39% of r²SCAN+rVV10's value. RPBE, without dispersion, has the opposite sign to r²SCAN+rVV10.", "zero_point_term_to_add_eV": {"r²SCAN+rVV10": 0.02}}, {"quantity": "reaction energy", "definition": "The energy of the products apart less that of the reactants apart. It's negative where the step releases energy. The surface after was relaxed from this path's end, and may not be in its lowest form.", "eV": {"r²SCAN+rVV10": -0.35, "HSE06-D3(BJ)": -0.56, "rev-vdW-DF2": -0.2, "RPBE": 0.6}, "agreement": "The slab's 3 methods with dispersion agree on the sign, and span 0.36 eV, or 103% of r²SCAN+rVV10's value. RPBE, without dispersion, has the opposite sign to r²SCAN+rVV10.", "zero_point_term_to_add_eV": {"r²SCAN+rVV10": -0.12}}, {"quantity": "reaction energy to the lowest product found", "definition": "The same equation's energy, to the lowest product of a separate search over sites and conformers, which a learned potential proposed and DFT relaxed. No path to that product was calculated. This case's series take this value. Its route or site, before it relaxed: at an O atom bonded to three Hf, with the proton of a neighbour, an OH bonded to one Hf. In it O109 is bonded to Ge127, Hf107, Hf97 and Hf100; O121 is bonded to Ge127 and Hf97; Ge127 is bonded to O121, O109, Br129, Br131 and Br130. It's the lower of the two in r²SCAN+rVV10, but in RPBE the product of the plain reaction energy lies lower.", "eV": {"r²SCAN+rVV10": -0.62, "HSE06-D3(BJ)": -0.83, "rev-vdW-DF2": -0.41, "RPBE": 0.75}, "agreement": "The slab's 3 methods with dispersion agree on the sign, and span 0.42 eV, or 68% of r²SCAN+rVV10's value. RPBE, without dispersion, has the opposite sign to r²SCAN+rVV10."}, {"quantity": "reaction energy before anything leaves", "definition": "The energy of the path's end less that of the reactants apart.", "eV": {"r²SCAN+rVV10": -0.86, "HSE06-D3(BJ)": -1.12, "rev-vdW-DF2": -0.64, "RPBE": 0.75}, "agreement": "The slab's 3 methods with dispersion agree on the sign, and span 0.48 eV, or 56% of r²SCAN+rVV10's value. RPBE, without dispersion, has the opposite sign to r²SCAN+rVV10.", "zero_point_term_to_add_eV": {"r²SCAN+rVV10": -0.08}}, {"quantity": "desorption energy of what leaves", "definition": "The energy of the products apart less that of the path's end. It includes the surface's relaxation afterwards, and no barrier to it was searched for.", "eV": {"r²SCAN+rVV10": 0.52, "HSE06-D3(BJ)": 0.56, "rev-vdW-DF2": 0.44, "RPBE": -0.15}, "agreement": "The slab's 3 methods with dispersion agree on the sign, and span 0.12 eV, or 23% of r²SCAN+rVV10's value. RPBE, without dispersion, has the opposite sign to r²SCAN+rVV10.", "zero_point_term_to_add_eV": {"r²SCAN+rVV10": -0.04}}], "rate_constants": {"about": "log₁₀ of rates in s⁻¹ over one saddle at one site, by harmonic transition-state theory. Each takes its method's energies, and r²SCAN+rVV10's quantum vibrations of the atoms that the zero-point terms cover, with those under 50 cm⁻¹ raised to that. The spread is that of the methods with dispersion. It isn't the whole error, since tunnelling, other paths, anharmonic motion and the other atoms' entropy are left out. None is given where a barrier is too low for the theory, or from a molecule that the method binds by under 3kT. They haven't been checked against measurements, and aren't rates of growth or etching.", "tables": [{"of": "From the gas over saddle 1. It's for a free site and an ideal gas at 1 Torr, and holds while adsorbed molecules mostly desorb again. None is given where they would mostly fill the site. The products lie above this saddle, so the whole step can be far slower.", "rates": [{"celsius": 200, "log10_per_second": {"r²SCAN+rVV10": null, "HSE06-D3(BJ)": null, "rev-vdW-DF2": 3.8, "RPBE": -9.6}}, {"celsius": 300, "log10_per_second": {"r²SCAN+rVV10": 4.2, "HSE06-D3(BJ)": null, "rev-vdW-DF2": 3.2, "RPBE": -7.9}}, {"celsius": 400, "log10_per_second": {"r²SCAN+rVV10": 3.6, "HSE06-D3(BJ)": null, "rev-vdW-DF2": 2.8, "RPBE": -6.7}}]}, {"of": "From intermediate 3 over saddle 4. The products lie above this saddle, so the whole step can be far slower.", "rates": [{"celsius": 100, "log10_per_second": {"r²SCAN+rVV10": 3.9, "HSE06-D3(BJ)": 3.5, "rev-vdW-DF2": 5.0, "RPBE": null}, "spread_in_decades": 1.5}, {"celsius": 200, "log10_per_second": {"r²SCAN+rVV10": 6.0, "HSE06-D3(BJ)": 5.7, "rev-vdW-DF2": 6.9, "RPBE": null}, "spread_in_decades": 1.2}, {"celsius": 300, "log10_per_second": {"r²SCAN+rVV10": 7.4, "HSE06-D3(BJ)": 7.1, "rev-vdW-DF2": 8.1, "RPBE": null}, "spread_in_decades": 1.0}, {"celsius": 400, "log10_per_second": {"r²SCAN+rVV10": 8.3, "HSE06-D3(BJ)": 8.1, "rev-vdW-DF2": 9.0, "RPBE": null}, "spread_in_decades": 0.9}]}, {"of": "Backwards from intermediate 3 over saddle 1.", "rates": [{"celsius": 100, "log10_per_second": {"r²SCAN+rVV10": -2.8, "HSE06-D3(BJ)": -4.1, "rev-vdW-DF2": -0.1, "RPBE": 3.4}, "spread_in_decades": 4.0}, {"celsius": 200, "log10_per_second": {"r²SCAN+rVV10": 0.4, "HSE06-D3(BJ)": -0.6, "rev-vdW-DF2": 2.5, "RPBE": 5.3}, "spread_in_decades": 3.1}, {"celsius": 300, "log10_per_second": {"r²SCAN+rVV10": 2.5, "HSE06-D3(BJ)": 1.7, "rev-vdW-DF2": 4.3, "RPBE": 6.6}, "spread_in_decades": 2.6}, {"celsius": 400, "log10_per_second": {"r²SCAN+rVV10": 4.0, "HSE06-D3(BJ)": 3.3, "rev-vdW-DF2": 5.5, "RPBE": 7.5}, "spread_in_decades": 2.2}]}]}, "notes": ["Where two minima follow each other on the path, the saddle between them wasn't located. They can differ in conformation or in bonding.", "HSE06-D3(BJ)'s exact exchange is on VASP's coarser grid (PRECFOCK = Fast). "], "states": {"about": "All of these are r²SCAN+rVV10's, unless a key names another method. An atom's number is its place in the cell, and a bonded neighbour is any atom within about 1.3 times the sum of the covalent radii, which at a saddle can be a mere contact. Energies count from the surface before the step, with any arriving gas far away. An imaginary wavenumber is from DFT's curvature along a direction that the optimiser's model gave, so its size is roughly a lower limit. Stiff vibrations are the harmonic ones above 1300 cm⁻¹, of the atoms around the reacting bonds alone. A slab's gap and edges are those of the whole thin slab at its k-points, surface states and underside included, so they aren't the material's own. Where a molecule has no bound empty level, its LUMO is a state of its box. The dipole is the whole cell's, and is positive where its positive end is on top. Bader's charges are from VASP's smooth valence density, in basins that critic2 found, and in tests lay up to 0.23 e from those of our DFT code (about 6% of Si's, and 10% of H's). ", "in_order": [{"state": "the surface before the step", "is": "a minimum", "lengths_Å": {"O115–H118": 1.0}, "stiff_vibrations_per_cm": [3113, 3812], "bonded_neighbours_Å": {"O115": "H118 1.00, Hf108 2.12, Hf92 2.16", "H118": "O115 1.00", "O121": "H124 0.96, Hf97 2.04"}, "bader_charges_e": {"O115": -1.34, "H118": 0.68, "O121": -1.29}, "gap_eV": {"r²SCAN+rVV10": 4.84, "HSE06-D3(BJ)": 5.93}, "band_edges_from_the_vacuum_eV": {"r²SCAN+rVV10": {"highest_filled": -7.02, "lowest_empty": -2.18}, "HSE06-D3(BJ)": {"highest_filled": -7.75, "lowest_empty": -1.82}}, "dipole_e_Å": 0.01}, {"state": "the arriving gas", "is": "a molecule of GeBr₄", "lengths_Å": {"Ge127–Br129": 2.28}, "bonded_neighbours_Å": {"Ge127": "Br130 2.28, Br131 2.28, Br128 2.28, Br129 2.28", "Br129": "Ge127 2.28"}, "bader_charges_e": {"Ge127": 1.51, "Br129": -0.38}, "homo_lumo_gap_eV": {"r²SCAN+rVV10": 3.99, "HSE06-D3(BJ)": 4.88}}, {"state": "the adsorbed complex", "is": "a minimum off the path, the lowest that was found with the gas whole, which may lie at another site", "energy_eV": -0.87, "lengths_Å": {"Ge127–Br129": 2.26, "Br128–Hf107": 3.13, "Br130–Hf102": 3.15}, "stiff_vibrations_per_cm": [3121, 3812], "bonded_neighbours_Å": {"Hf102": "O81 1.99, O104 2.11, O114 2.11, O96 2.13, O110 2.16, O90 2.24, Br130 3.15", "Hf107": "O83 2.01, O96 2.05, O85 2.13, O116 2.15, O109 2.16, O114 2.23, Br128 3.13", "Ge127": "Br129 2.26, Br131 2.28, Br130 2.30, Br128 2.30", "Br128": "Ge127 2.30, Hf107 3.13", "Br129": "Ge127 2.26", "Br130": "Ge127 2.30, Hf102 3.15"}, "bader_charges_e": {"Hf102": 2.62, "Hf107": 2.65, "Ge127": 1.5, "Br128": -0.37, "Br129": -0.34, "Br130": -0.35, "sum over the atoms from the gas": 0.06}, "gap_eV": {"r²SCAN+rVV10": 2.64, "HSE06-D3(BJ)": 3.73}, "dipole_e_Å": 0.26, "other_bonds_since_the_reactants": "Hf102–Br130 and Hf107–Br128 formed"}, {"state": "the path's start", "is": "a minimum", "energy_eV": -0.81, "lengths_Å": {"H118–Br129": 3.34, "Ge127–O121": 3.68, "O115–H118": 0.99, "Ge127–Br129": 2.31}, "other_bonds_since_the_reactants": "Hf101–Br128 and Hf108–Br129 formed"}, {"state": "saddle 1", "is": "a saddle", "energy_eV": -0.56, "lengths_Å": {"H118–Br129": 2.86, "Ge127–O121": 2.42, "O115–H118": 0.98, "Ge127–Br129": 2.35}, "angles_deg": {"O115–H118–Br129": 88, "Ge127–Br129–H118": 75, "Br129–Ge127–O121": 93}, "stiff_vibrations_per_cm": [3474, 3705], "bonded_neighbours_Å": {"O115": "H118 0.98, Hf92 2.09, Hf108 2.16", "H118": "O115 0.98", "O121": "H124 0.97, Hf97 2.16", "Ge127": "Br131 2.32, Br128 2.33, Br129 2.35, Br130 2.35", "Br129": "Ge127 2.35, Hf108 3.07"}, "bader_charges_e": {"O115": -1.33, "H118": 0.66, "O121": -1.3, "Ge127": 1.53, "Br129": -0.4}, "gap_eV": {"r²SCAN+rVV10": 2.64, "HSE06-D3(BJ)": 3.58}, "dipole_e_Å": -0.21, "other_bonds_since_the_reactants": "Hf101–Br128 and Hf108–Br129 formed"}, {"state": "intermediate 1", "is": "a minimum", "energy_eV": -1.21, "lengths_Å": {"H118–Br129": 2.8, "Ge127–O121": 1.85, "O115–H118": 0.97, "Ge127–Br129": 2.42}, "stiff_vibrations_per_cm": [3576, 3591], "bonded_neighbours_Å": {"O115": "H118 0.97, Hf92 2.08, Hf108 2.14", "H118": "O115 0.97", "O121": "H124 0.98, Ge127 1.85, Hf97 2.28", "Ge127": "O121 1.85, Br130 2.30, Br129 2.42, Br131 2.46, Br128 2.47", "Br129": "Ge127 2.42, Hf108 3.09"}, "bader_charges_e": {"O115": -1.35, "H118": 0.67, "O121": -1.28, "Ge127": 1.7, "Br129": -0.42}, "gap_eV": {"r²SCAN+rVV10": 2.84, "HSE06-D3(BJ)": 3.75}, "dipole_e_Å": -0.28, "other_bonds_since_the_reactants": "Hf101–Br128 and Hf108–Br129 formed"}, {"state": "saddle 2", "is": "a saddle", "energy_eV": -0.87, "lengths_Å": {"H118–Br129": 2.71, "Ge127–O121": 1.82, "O115–H118": 0.96, "Ge127–Br129": 3.11}, "angles_deg": {"O115–H118–Br129": 101, "Ge127–Br129–H118": 70, "Br129–Ge127–O121": 112}, "stiff_vibrations_per_cm": [3524, 3760], "bonded_neighbours_Å": {"O115": "H118 0.96, Hf92 2.07, Hf108 2.17", "H118": "O115 0.96", "O121": "H124 0.98, Ge127 1.82, Hf97 2.26", "Ge127": "O121 1.82, Br130 2.31, Br131 2.33, Br128 2.36", "Br129": "Hf108 2.77"}, "bader_charges_e": {"O115": -1.35, "H118": 0.67, "O121": -1.3, "Ge127": 1.67, "Br129": -0.61}, "gap_eV": {"r²SCAN+rVV10": 1.76, "HSE06-D3(BJ)": 2.58}, "dipole_e_Å": -0.13, "other_bonds_since_the_reactants": "Hf101–Br128 and Hf108–Br129 formed"}, {"state": "intermediate 2", "is": "a minimum", "energy_eV": -1.42, "lengths_Å": {"H118–Br129": 2.7, "Ge127–O121": 1.78, "O115–H118": 0.96, "Ge127–Br129": 4.52}, "other_bonds_since_the_reactants": "Hf101–Br128 and Hf108–Br129 formed"}, {"state": "intermediate 3", "is": "a minimum", "energy_eV": -1.66, "lengths_Å": {"H118–Br129": 2.65, "Ge127–O121": 1.76, "O115–H118": 0.97, "Ge127–Br129": 4.13}, "stiff_vibrations_per_cm": [1314, 2463, 3706], "bonded_neighbours_Å": {"O115": "H118 0.97, Hf92 2.17, Hf108 2.27", "H118": "O115 0.97", "O121": "H124 1.04, Ge127 1.76, Hf97 2.29", "Ge127": "O121 1.76, Br131 2.26, Br130 2.28, Br128 2.30", "Br129": "Hf108 2.69"}, "bader_charges_e": {"O115": -1.33, "H118": 0.65, "O121": -1.31, "Ge127": 1.76, "Br129": -0.69}, "gap_eV": {"r²SCAN+rVV10": 2.54, "HSE06-D3(BJ)": 3.44}, "dipole_e_Å": -0.03, "other_bonds_since_the_reactants": "Hf101–Br128 and Hf108–Br129 formed"}, {"state": "saddle 3", "is": "a saddle", "energy_eV": -1.62, "lengths_Å": {"H118–Br129": 2.58, "Ge127–O121": 1.74, "O115–H118": 0.97, "Ge127–Br129": 4.12}, "angles_deg": {"O115–H118–Br129": 108, "Ge127–Br129–H118": 66, "Br129–Ge127–O121": 74}, "imaginary_wavenumber_per_cm": 268, "stiff_vibrations_per_cm": [1618, 3652], "bonded_neighbours_Å": {"O115": "H118 0.97, H124 1.19, Hf92 2.22, Hf108 2.35", "H118": "O115 0.97", "O121": "H124 1.23, Ge127 1.74, Hf97 2.22", "Ge127": "O121 1.74, Br131 2.26, Br130 2.29, Br128 2.31", "Br129": "Hf108 2.69"}, "bader_charges_e": {"O115": -1.36, "H118": 0.68, "O121": -1.27, "Ge127": 1.77, "Br129": -0.68}, "gap_eV": {"r²SCAN+rVV10": 2.79, "HSE06-D3(BJ)": 3.69}, "dipole_e_Å": -0.13, "other_bonds_since_the_reactants": "Hf101–Br128, Hf108–Br129 and O115–H124 formed, and O121–H124 parted"}, {"state": "intermediate 4", "is": "a minimum", "energy_eV": -1.63, "lengths_Å": {"H118–Br129": 2.5, "Ge127–O121": 1.72, "O115–H118": 0.97, "Ge127–Br129": 4.16}, "other_bonds_since_the_reactants": "Hf101–Br128, Hf108–Br129 and O115–H124 formed, and O121–H124 parted"}, {"state": "saddle 4", "is": "a saddle", "energy_eV": -0.86, "lengths_Å": {"H118–Br129": 1.43, "Ge127–O121": 1.7, "O115–H118": 2.26, "Ge127–Br129": 4.25}, "angles_deg": {"O115–H118–Br129": 116, "Ge127–Br129–H118": 79, "Br129–Ge127–O121": 77}, "stiff_vibrations_per_cm": [2526, 3414], "bonded_neighbours_Å": {"O115": "H124 0.98, Hf92 2.16, Hf108 2.18", "H118": "Br129 1.43", "O121": "Ge127 1.70, Hf97 2.10", "Ge127": "O121 1.70, Br131 2.28, Br130 2.30, Br128 2.33", "Br129": "H118 1.43, Hf108 3.11"}, "bader_charges_e": {"O115": -1.38, "H118": 0.19, "O121": -1.25, "Ge127": 1.78, "Br129": -0.15}, "gap_eV": {"r²SCAN+rVV10": 3.51, "HSE06-D3(BJ)": 4.59}, "dipole_e_Å": 0.06, "other_bonds_since_the_reactants": "Hf101–Br128, Hf108–Br129 and O115–H124 formed, and O121–H124 parted"}, {"state": "the path's end", "is": "a minimum", "energy_eV": -0.86, "lengths_Å": {"H118–Br129": 1.43, "Ge127–O121": 1.7, "O115–H118": 2.51, "Ge127–Br129": 4.21}, "stiff_vibrations_per_cm": [2575, 3450], "bonded_neighbours_Å": {"O115": "H124 0.98, Hf92 2.14, Hf108 2.17", "H118": "Br129 1.43", "O121": "Ge127 1.70, Hf97 2.10", "Ge127": "O121 1.70, Br131 2.28, Br130 2.30, Br128 2.33", "Br129": "H118 1.43, Hf108 3.05"}, "bader_charges_e": {"O115": -1.36, "H118": 0.18, "O121": -1.25, "Ge127": 1.78, "Br129": -0.12}, "gap_eV": {"r²SCAN+rVV10": 3.5, "HSE06-D3(BJ)": 4.58}, "dipole_e_Å": 0.08, "other_bonds_since_the_reactants": "Hf101–Br128, Hf108–Br129 and O115–H124 formed, and O121–H124 parted"}, {"state": "the surface after the step", "is": "a minimum", "lengths_Å": {"Ge127–O121": 1.7}, "stiff_vibrations_per_cm": [3451], "bonded_neighbours_Å": {"O115": "H124 0.98, Hf108 2.14, Hf92 2.17", "O121": "Ge127 1.70, Hf97 2.10", "Ge127": "O121 1.70, Br131 2.28, Br130 2.29, Br128 2.34"}, "bader_charges_e": {"O115": -1.35, "O121": -1.25, "Ge127": 1.78}, "gap_eV": {"r²SCAN+rVV10": 3.6, "HSE06-D3(BJ)": 4.68}, "band_edges_from_the_vacuum_eV": {"r²SCAN+rVV10": {"highest_filled": -7.09, "lowest_empty": -3.49}, "HSE06-D3(BJ)": {"highest_filled": -7.82, "lowest_empty": -3.14}}, "dipole_e_Å": -0.07, "other_bonds_since_the_reactants": "Hf101–Br128 and O115–H124 formed, and O121–H124 parted"}, {"state": "the leaving gas", "is": "a molecule of HBr", "lengths_Å": {"H118–Br129": 1.42}, "stiff_vibrations_per_cm": [2647], "bonded_neighbours_Å": {"H118": "Br129 1.42", "Br129": "H118 1.42"}, "bader_charges_e": {"H118": 0.13, "Br129": -0.13}, "homo_lumo_gap_eV": {"r²SCAN+rVV10": 6.78, "HSE06-D3(BJ)": 7.31}}]}, "structures": {"about": "Positions in Å of the reacting groups and the atoms that hold them, with the vacuum along +z. The slab is periodic in its plane, so two bonded atoms may be printed a cell apart. The minima and saddles are r²SCAN+rVV10's.", "the path's start": "Hf92 7.73 5.36 14.50; Hf97 8.25 9.29 14.79; Hf101 5.14 10.57 14.82; Hf108 5.00 7.15 15.07; O115 6.72 6.38 16.07; H118 7.23 7.13 16.48; O121 7.96 8.69 16.74; H124 8.77 8.64 17.26; Ge127 5.29 9.06 19.23; Br128 5.57 10.90 17.89; Br129 4.35 7.24 18.17; Br130 3.84 9.66 20.89; Br131 7.27 8.43 20.15", "saddle 1": "Hf92 7.74 5.35 14.46; Hf97 8.23 9.30 14.77; Hf101 5.13 10.58 14.84; Hf108 5.00 7.15 15.10; O115 6.77 6.33 16.03; H118 7.27 7.04 16.50; O121 7.86 8.81 16.83; H124 8.71 8.72 17.28; Ge127 6.48 9.09 18.81; Br128 5.95 11.08 17.75; Br129 4.97 7.42 18.16; Br130 5.45 9.59 20.86; Br131 8.50 8.38 19.71", "saddle 2": "Hf92 7.74 5.35 14.47; Hf97 8.24 9.31 14.69; Hf101 5.14 10.59 14.85; Hf108 4.98 7.17 15.19; O115 6.78 6.31 16.03; H118 6.82 6.06 16.96; O121 8.20 9.22 16.94; H124 9.12 8.91 17.09; Ge127 7.16 9.08 18.42; Br128 5.57 10.72 17.83; Br129 4.63 7.34 17.93; Br130 8.20 10.34 20.06; Br131 7.85 6.98 19.19", "saddle 3": "Hf92 7.76 5.32 14.44; Hf97 8.26 9.28 14.69; Hf101 5.15 10.59 14.84; Hf108 4.91 7.20 15.15; O115 6.88 6.42 16.16; H118 6.57 5.93 16.94; O121 7.98 8.48 16.74; H124 7.40 7.42 16.54; Ge127 7.70 9.45 18.15; Br128 5.72 10.64 17.99; Br129 4.39 7.03 17.78; Br130 9.40 10.99 18.19; Br131 7.68 8.17 20.01", "saddle 4": "Hf92 7.73 5.35 14.49; Hf97 8.26 9.29 14.74; Hf101 5.15 10.57 14.85; Hf108 4.98 7.16 15.07; O115 6.71 6.34 16.11; H118 5.44 6.13 17.96; O121 8.01 8.72 16.75; H124 7.23 7.07 16.51; Ge127 7.76 9.65 18.15; Br128 5.71 10.76 18.00; Br129 4.38 7.08 18.12; Br130 9.41 11.23 18.35; Br131 7.71 8.34 20.01", "the path's end": "Hf92 7.73 5.35 14.49; Hf97 8.26 9.29 14.74; Hf101 5.15 10.57 14.85; Hf108 4.98 7.16 15.08; O115 6.72 6.34 16.10; H118 5.27 6.03 18.12; O121 8.01 8.73 16.75; H124 7.23 7.06 16.52; Ge127 7.76 9.67 18.15; Br128 5.72 10.79 18.00; Br129 4.39 7.16 18.07; Br130 9.42 11.24 18.35; Br131 7.71 8.37 20.02"}, "notes_on_the_results": {"doubts": ["By intermediate 4, O121–H124 parted too. The equation doesn't show that, and the energies include it.", "The barrier counts from a well 0.45 eV below the whole adsorbed gas, in which a ligand has passed to the surface (Hf108–Br129 formed). It isn't that of a direct exchange."]}, "run_times": ["search for the step's paths with the learned potential PET-MAD and D3(BJ) (131 atoms): 13,974 s on 16 vCPUs (AMD EPYC).", "first guesses at the step's saddles with the learned potential PET-MAD and D3(BJ) (131 atoms): 788 s on 16 vCPUs (AMD EPYC).", "searches for saddles and their ends with a learned potential, and not DFT, 3 runs (131 atoms): 28 to 238 s each on one shared H100.", "turning groups about their bonds, with no energies: 4 s on 4 vCPUs (Intel Xeon).", "relaxations with a learned potential, and not DFT, 2 runs (129 to 131 atoms): 15 s each on one shared H100.", "checks of the proposed structures with the learned potential PET-MAD and D3(BJ), 2 runs (131 atoms): 34 to 271 s each on 8 vCPUs (AMD EPYC).", "r²SCAN+rVV10 relaxation in VASP, with the learned potential PET-MAD choosing the steps, 10 runs (126 to 131 atoms): 529 to 1,246 s each on 32 vCPUs (AMD EPYC, Intel Xeon).", "r²SCAN+rVV10 single point in VASP, after a rough start in RPBE, 20 runs (126 to 131 atoms): 367 to 2,575 s each on 32 vCPUs (AMD EPYC, Intel Xeon).", "r²SCAN+rVV10 relaxation of a molecule in VASP, with the learned potential PET-MAD choosing the steps, 2 runs (2 to 5 atoms): 127 to 321 s each on 8 vCPUs (AMD EPYC, Intel Xeon).", "r²SCAN+rVV10 single point of a molecule in VASP, after a rough start in RPBE, 2 runs (2 to 5 atoms): 157 to 1,562 s each on 8 vCPUs (AMD EPYC, Intel Xeon).", "r²SCAN+rVV10 search for saddles and their ends in VASP, with the learned potential PET-MAD choosing the steps (131 atoms): 30,206 s on 32 vCPUs (AMD EPYC).", "search for the lowest product with the learned potential PET-MAD and D3(BJ) (131 atoms): 263 s on 16 vCPUs (Intel Xeon).", "relaxations with the learned potential PET-MAD and D3(BJ) (129 atoms): 68 s on 16 vCPUs (Intel Xeon).", "rev-vdW-DF2 single point in VASP, after a rough start in RPBE, 11 runs (126 to 131 atoms): 404 to 1,321 s each on 16 vCPUs (AMD EPYC, Intel Xeon).", "RPBE single point in VASP, after a rough start in RPBE, 11 runs (126 to 131 atoms): 320 to 1,390 s each on 16 vCPUs (AMD EPYC, Intel Xeon).", "HSE06-D3(BJ) single point in VASP, after a rough start in RPBE, 11 runs (126 to 131 atoms): 1,484 to 6,923 s each on 32 vCPUs (AMD EPYC, Intel Xeon).", "rev-vdW-DF2 single point of a molecule in VASP, after a rough start in RPBE, 2 runs (2 to 5 atoms): 37 to 1,818 s each on 8 vCPUs (AMD EPYC, Intel Xeon).", "RPBE single point of a molecule in VASP, after a rough start in RPBE, 2 runs (2 to 5 atoms): 20 to 964 s each on 8 vCPUs (AMD EPYC, Intel Xeon).", "HSE06-D3(BJ) single point of a molecule in VASP, after a rough start in RPBE, 2 runs (2 to 5 atoms): 30 to 68 s each on 8 vCPUs (AMD EPYC).", "r²SCAN+rVV10 force constants by finite differences in VASP, 10 runs (126 to 131 atoms): 6,186 to 31,315 s each on 32 vCPUs (AMD EPYC, Intel Xeon).", "r²SCAN+rVV10 force constants by finite differences in VASP, 2 runs (2 to 5 atoms): 581 to 1,721 s each on 8 vCPUs (AMD EPYC)."]}